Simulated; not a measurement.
{"formula": "V5Se4", "space_group": "C2/m", "property": "barrier to an atom's migration", "of": {"atom": "Se", "mechanism": "interstitial", "path": "the easiest"}, "method": {"name": "a search for hops in the learned potential PET-OMat, which gave no path to be calculated in r²SCAN", "program": "UPET 0.3.1 and ASE 3.30", "known_error": "For self-interstitials in our tests, plain r²SCAN was within 0.06 eV of the measured barrier in four pure metals, and 0.8 eV above it in platinum."}, "notes": ["The search ran in the learned potential PET-OMat, in a supercell of 54 atoms that repeats every 9.0 Å, with the crystal's lattice held. The interstitial and its saddles were then relaxed again in a cell of 324 atoms (17.7 Å), whose energies are given.", "Within one search, any second potential only recalculates the energies, with no atom moved, and its figures aren't given here.", "The remaining notes are on the crystal's structure and ground state.", "r²SCAN can give a metal moments that are too large, or that the real one lacks, and can choose the wrong order.", "r²SCAN's large moments on V made several metals' volumes over 5% too large in our tests."], "caution": "The crystal's structure or ground state is in some doubt; see the notes after the results.", "structure": {"cell": {"a": 12.832, "b": 3.817, "c": 9.035, "beta": 131.63}, "sites": [["V", "2a", 0, 0, 0], ["V", "4i", 0.3078, 0, 0.6912], ["V", "4i", 0.4053, 0, 0.0727], ["Se", "4i", 0.0652, 0, 0.339], ["Se", "4i", 0.2628, 0, 0.1903]], "relaxed_in": "r²SCAN", "starting_structure": "a calculated one from the Materials Project"}, "values": {"barrier_eV": null}, "ground_state": {"method": "r²SCAN", "program": "dft", "energy_above_hull_meV_per_atom": 63, "magnetic_order": "antiferromagnetic"}, "notes_on_the_results": {"notes": ["No barrier is given, since in the learned potential PET-OMat the extra Se takes a site of V and pushes that atom out, which would then move on in its place.", "The interstitial can rest in several forms. The lowest turned up only along one of the paths, and is at (0.43, 0.00, 0.06), with 5 V at 2.38 to 2.43 Å, 1 more V at 3.01 Å and 5 Se at 3.01 to 3.17 Å (1 atom of V has moved 2.3 Å). Form A, which is 0.33 eV higher, is at (0.43, 0.00, 0.02), with 6 V at 2.39 to 2.72 Å and 5 Se at 3.09 to 3.39 Å (1 atom of V has moved 2.2 Å). Form B, which is 0.39 eV higher, is at (0.38, 0.00, 0.50), with 4 V at 2.51 to 2.73 Å and 3 Se at 2.75 Å. Form C, which is 0.36 eV higher, is a pair of Se atoms 2.43 Å apart that share one Se1 site. Form D, which is 0.49 eV higher, is a pair of Se atoms 2.42 Å apart that share one Se2 site.", "Energies are counted from the interstitial's lowest form. The interstitial's lowest hops are one from form C to form B, in which 2 atoms move together, by 1.99 and 1.12 Å, with its saddle at 0.49 eV (1.02 in the smaller cell); one from form B to form B, in which 2 atoms move together, by 2.21 and 2.21 Å, at 0.54 eV; one from form C to form B, in which 2 atoms move together, by 3.54 and 1.31 Å, at 0.92 eV; one from form A to form C, in which 2 atoms move, but not in step, by 3.74 and 1.31 Å, at 1.03 eV; one from form C to form B, in which 3 atoms move together, by 2.83, 2.13 and 1.31 Å, at 1.08 eV. Of 40 candidate hops, 15 were followed to a saddle. The search dropped 6 of the 40 beforehand, for lying over about 5 eV halfway or for sliding to another resting place.", "As the potential relaxes them, without DFT, the hops that it followed to a saddle cross the crystal along b at 0.54 eV, which fails a check and may be far off. That figure doesn't count as a value. Every barrier, place, length and energy here, but the perfect crystal's, comes from structures that the learned potential relaxed and DFT didn't.", "The remaining notes are on the crystal's structure and ground state.", "The crystal's relaxation began in space group I4/m with 9 atoms in the primitive cell, and didn't keep that symmetry.", "The ground state's bands, in r²SCAN, touch or overlap only slightly, and that functional can close a real gap."]}, "run_times": {"this_property": ["The learned potential PET-OMat, relaxations and nudged elastic bands for an interstitial's hops, then single points of the smaller cell in MACE-MPA-0 (55 atoms, at least 15 paths, minima and saddles relaxed again with 325 atoms): 65 min on 16 vCPUs (AMD EPYC)."]}}